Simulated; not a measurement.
{"formula": "CsAs2Se3", "space_group": "Pnma", "property": "orbital make-up of the electronic states", "method": {"name": "r²SCAN+rVV10, with Löwdin's projections of the states", "program": "our DFT code", "known_error": "In our tests on 61 crystals, our DFT code and VASP agreed within 0.05 eV on a centre and 1 point on a share nine times in ten, but another choice of orbitals often changes a share by 10 to 60% of itself, and typically moves a centre by 0.1 eV, or by 0.3 for an early metal's d and 0.7 for a metal's p."}, "notes": ["Our DFT code projects the states on free atoms' orbitals, made orthogonal by Löwdin's method, and our own script averages over energy, so counts and shares are approximate.", "A shell's centre is the mean energy of the middle 80% of its filled states, over all its element's atoms, and its marks are the means around their 10% and 90% points. Its count includes its share of the bonds, so a formally empty shell has one too.", "Energies are from the valence-band top, and states are counted down to −17 eV. A shell may have gaps between its marks, so its centre is a mean and needn't be a level. Weight in a distant band can pull a mark far out, and the centre too.", "The shares of the highest filled and the lowest empty state are means over any states that are degenerate with them. Those within 0.3 eV can differ, since a flatter band nearby can outweigh that state.", "The rest of the states lies in shells that aren't named, such as most elements' outer s, or in no orbital, as between the atoms. Most metals' empty p shells aren't projected on, so their neighbours' counts and shares take in part of that weight.", "The empty d shell of Cs isn't projected on, so the other atoms' shares take in part of that weight.", "These states are calculated without spin–orbit coupling, which would split Cs 5p and Se 4p.", "The remaining notes are on the crystal's structure and ground state.", "The gap in r²SCAN+rVV10 is typically 20 to 30% too narrow, by our tests."], "values": {"filled_shells": {"Cs 5p": {"electrons_per_atom": 6.0, "centre_eV": -8.03, "lower_mark_eV": -8.2, "upper_mark_eV": -7.9}, "As 4s": {"electrons_per_atom": 1.8, "centre_eV": -10.26, "lower_mark_eV": -14.5, "upper_mark_eV": -3.2}, "As 4p": {"electrons_per_atom": 2.9, "centre_eV": null, "lower_mark_eV": null, "upper_mark_eV": -1.1}, "Se 4p": {"electrons_per_atom": 4.5, "centre_eV": -2.11, "lower_mark_eV": -5.7, "upper_mark_eV": -0.4}}, "shares_within_0.3_eV_of_the_valence_band_top_percent": {"Se 4p": 77, "As 4p": 11, "As 4s": 8, "the rest": 3}, "shares_within_0.3_eV_of_the_conduction_band_bottom_percent": {"As 4p": 50, "Se 4p": 29, "As 4s": 7, "the rest": 15}, "shares_of_the_highest_filled_state_percent": {"Se 4p": 76, "As 4s": 10, "As 4p": 10, "the rest": 4}, "shares_of_the_lowest_empty_state_percent": {"As 4p": 43, "Se 4p": 36, "As 4s": 6, "the rest": 15}}, "structure": {"cell": {"a": 14.734, "b": 7.474, "c": 13.357}, "sites": [["Cs", "4c", 0.0808, 0.25, 0.0964], ["Cs", "4c", 0.4061, 0.25, 0.0886], ["As", "4c", 0.2896, 0.25, 0.434], ["As", "4c", 0.4852, 0.25, 0.7785], ["As", "8d", 0.2439, 0.5812, 0.2275], ["Se", "4c", 0.0945, 0.25, 0.5936], ["Se", "4c", 0.3918, 0.25, 0.57], ["Se", "8d", 0.1151, 0.5117, 0.3372], ["Se", "8d", 0.1396, 0.0085, 0.8545]], "relaxed_in": "r²SCAN+rVV10", "starting_structure": "a calculated one from the Materials Project"}, "ground_state": {"method": "r²SCAN+rVV10", "program": "our DFT code", "energy_above_hull_meV_per_atom": 0, "magnetic_order": "none"}, "notes_on_the_results": {"notes": ["Part of As 4p lies far down, among the s bands, which pull its lower mark down to −10.3 eV, and can pull its centre too, which comes out at −3.70 eV, so neither is given as a value.", "The highest energy at which Cs 5p holds most of the states is −7.79 eV, and the next band begins 2.65 eV above that."]}, "run_times": {"this_property": ["Our DFT code, r²SCAN+rVV10 single point with density of states (48 atoms, 36 k-points, 160-point k-mesh for the density of states): 9.1 min on 16 vCPUs (Intel Xeon)."]}}